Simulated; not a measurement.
{"property": "formation energy and charge levels of a defect in a 2D semiconductor or insulator", "host": "monolayer WSe₂ (2H)", "formula": "WSe2", "defect": "Ta on a site of Se", "symbol": "Ta_Se", "series": ["Atoms on a site of Se, in monolayer WSe₂, with what is put in changing", "Monolayers with Ta on the site of an anion, with the host changing"], "method": "Plane-wave PAW DFT in our DFT code, on a free-standing monolayer that repeats only in its plane, with no symmetry and no vibrations. r²SCAN+rVV10 made 64 rough relaxations in a cell of 48 sites at one k-point, from different sites, remade bonds, random moves and net spins, and from the lowest neutral shapes among 120 relaxations in the learned potential PET-MAD and in another. r²SCAN+rVV10 relaxed the lowest few at each charge in the main cell of 108 sites at Γ, and HSE06, which has no dispersion here, relaxed the lowest few of those, and each charge's shape at the next. r²SCAN+rVV10 also tried HSE06's lowest. rev-vdW-DF2 relaxed only r²SCAN+rVV10's lowest, or failing that HSE06's. Each of these three functionals has its own lattice, which is held. Forces were brought under 0.025 eV/Å. The charges from −2 to +2 were tried. The screened hybrid is a single point on HSE06's structure. It is r²SCAN with a share of exact exchange that follows the sheet's calculated screening, from 6% at short range to 100% at long range. Spin–orbit coupling is only in the values that name it, which are single points with any moment along the normal. Each listed charge's lowest state in the main cell was tested by our DFT code's search for lower electronic states. A charged cell is corrected to a lone defect by our own form of the dielectric-slab correction (after Komsa and others, Phys. Rev. X 4, 031044), with r²SCAN+rVV10's static polarisabilities and the far atoms' potentials.", "lab_check_and_known_error": "This kind missed its lab check for levels, sites and ionisation energies, and passed it for the type of doping. The levels were measured by tunnelling in Mo and W dichalcogenides on substrates, while these sheets are free, and are themselves uncertain by 0.1 to 0.35 eV. With spin–orbit shifts added, HSE06's one-electron levels missed 21 measured depths by 0.30 eV on average (14% of the gap, against a mark of 10%), mostly by being shallower, and ordered 87% of clearly different pairs rightly. Its charge transition levels missed 12 by 0.29 eV (15%), the screened hybrid's by 0.27 (14%), and both ordered only 55% rightly. HSE06 had the measured type of doping in 24 of 26 cases, and the site, shape or spin in 10 of 14, some of them measured on thicker crystals, and two hosts' ionisation energies missed by 3% on average. Before doubtful measurements were set aside those were 25 of 29, 10 of 15 and, for three hosts, 6%. No formation energy was checked against a measurement. In r²SCAN+rVV10, and mostly in Mo and W dichalcogenides, a cell about twice as large moved formation energies and levels by 0.02 eV on average (under 1% of the mean energy or gap), though a shallow carrier's can move by 0.2. In that functional VASP repeated 49 formation energies to 0.02 eV on average (0.7% of their mean size), and 99 levels to under 0.01 eV (0.3% of the gap). In 59 cases from across this kind, a search with three times the starts found an HSE06 state that was over 0.1 eV lower (4% of a typical gap) at 10 of 195 charges, by up to 0.85 eV, though at none in a Mo or W dichalcogenide.", "definitions": "A defect counts as named while its guests stay near their sites and no other atom leaves its own by most of a bond. Other defects of the same atoms, such as swaps, weren't searched in full. Charge transition levels are thermodynamic, between the lowest shapes and spins found at each charge, and include the weakly screened energy of charging a sheet in vacuum. Of the band gaps, only the screened hybrid's and G₀W₀'s have that energy too, so a level just beyond another method's edge (a negative depth) can be inside a free sheet's gap. The screened hybrid's depths can be a few tenths of an eV too large, as its gap is mostly wider than G₀W₀'s and lacks spin–orbit coupling. A substrate or a dielectric would narrow the gap, and make donors and acceptors shallower. A carrier spreads over the cell if its mean weight on the outer half of the atoms is over 60% of that on all. A charge that is only such a carrier isn't counted, and a method that doesn't hold a charge has no value for its levels. A defect that is positive at mid-gap acts as a donor, and one that is negative as an acceptor, while a neutral one may still be a deep trap. There two charges are given where a level lies within 0.1 eV, and a neutral defect's spread carrier counts as given up. The screening length is 2π times the in-plane polarisability. One-electron levels are Kohn–Sham eigenvalues above that method's valence band, aligned by the far atoms with no charge correction. They're among the ten bands on either side of the last filled one, less those that spread over the cell. Without spin or spin–orbit coupling each holds two electrons. HSE06's solid reservoirs have r²SCAN+rVV10's cells, which are scaled to its own minimum unless they hold layers, chains or molecules. In a limit that is rich in one of the host's elements, the monolayer sets the other's, and no further compound is considered. A method in which the monolayer is unstable against its elements has no such limits. Heights count from the bent sheet, and nearest atoms are in Å from the defect's middle, with z along the normal. Moments are Hirshfeld's. A small v is a vacancy.", "notes": ["At the charge +2, r²SCAN+rVV10 didn't hold a further hole at the defect.", "In HSE06 the level to the charge -2 lies well inside the conduction band, and isn't listed."], "host_values": {"lattice_constants_Å": {"HSE06": [3.287], "r²SCAN+rVV10": [3.299], "rev-vdW-DF2": [3.304]}, "bonds_in_HSE06_Å": {"W–Se": [2.52]}, "band_gap_eV": {"HSE06": 2.08, "screened hybrid": 2.58, "r²SCAN+rVV10": 1.7, "rev-vdW-DF2": 1.6, "r²SCAN+rVV10 with spin–orbit coupling": 1.41, "G₀W₀ from r²SCAN, on HSE06's structure": 2.35}, "valence_band_from_the_vacuum_eV": {"HSE06": -5.47, "screened hybrid": -5.77, "r²SCAN+rVV10": -5.34, "rev-vdW-DF2": -5.31, "r²SCAN+rVV10 with spin–orbit coupling": -5.09}, "static_screening_length_in_r²SCAN+rVV10_Å": 44.1, "formation_energy_eV_per_formula_unit": {"HSE06": -1.94, "r²SCAN+rVV10": -1.62, "rev-vdW-DF2": -1.48}}, "formation_energy_when_neutral_eV": {"from bcc Ta and solid Se (P3_121)": {"HSE06": 5.02, "r²SCAN+rVV10": 5.06, "rev-vdW-DF2": 4.83}, "on the two limits": "They are lower bounds, since a guest's own compounds with the host's elements may form first, which can raise them by several eV.", "W-rich, with Ta from bcc Ta": {"HSE06": 4.05, "r²SCAN+rVV10": 4.25, "rev-vdW-DF2": 4.09}, "Se-rich, with Ta from bcc Ta": {"HSE06": 5.02, "r²SCAN+rVV10": 5.06, "rev-vdW-DF2": 4.83}}, "charge_with_the_Fermi_level_at_mid_gap": {"HSE06": "+1 or 0", "screened hybrid": "+1 or 0", "r²SCAN+rVV10": "+1 or 0", "rev-vdW-DF2": "+1 or 0"}, "charges_stable_within_the_gap": {"HSE06": [1, 0, -1], "screened hybrid": [1, 0, -1]}, "charge_transition_levels": [{"transition": "(+1/0)", "from_the_vacuum_eV": {"HSE06": -4.36, "screened hybrid": -4.41, "r²SCAN+rVV10": -4.42, "rev-vdW-DF2": -4.45, "r²SCAN+rVV10 with spin–orbit coupling": -4.42}, "above_the_valence_band_eV": {"HSE06": 1.12, "screened hybrid": 1.36, "r²SCAN+rVV10": 0.92, "rev-vdW-DF2": 0.87, "r²SCAN+rVV10 with spin–orbit coupling": 0.67}, "below_the_conduction_band_eV": {"HSE06": 0.96, "screened hybrid": 1.22, "r²SCAN+rVV10": 0.78, "rev-vdW-DF2": 0.73, "r²SCAN+rVV10 with spin–orbit coupling": 0.74}}, {"transition": "(0/-1)", "from_the_vacuum_eV": {"HSE06": -3.55, "screened hybrid": -3.54, "r²SCAN+rVV10": -3.64, "rev-vdW-DF2": -3.76, "r²SCAN+rVV10 with spin–orbit coupling": -3.66}, "above_the_valence_band_eV": {"HSE06": 1.92, "screened hybrid": 2.23, "r²SCAN+rVV10": 1.7, "rev-vdW-DF2": 1.56, "r²SCAN+rVV10 with spin–orbit coupling": 1.43}, "below_the_conduction_band_eV": {"HSE06": 0.16, "screened hybrid": 0.35, "r²SCAN+rVV10": 0.0, "rev-vdW-DF2": 0.04, "r²SCAN+rVV10 with spin–orbit coupling": -0.02}}], "agreement_of_the_methods": "HSE06, r²SCAN+rVV10 and rev-vdW-DF2 agree on the sign of the formation energy from the elements, and span 0.23 eV, or 5% of the largest. HSE06, screened hybrid, r²SCAN+rVV10 and rev-vdW-DF2 agree on its charge at mid-gap, though a level lies close to there. From the vacuum, the 4 functionals' (+1/0) levels span 0.09 eV, or 4% of HSE06's gap. From the vacuum, the 4 functionals' (0/-1) levels span 0.22 eV, or 11% of HSE06's gap.", "states": [{"charge": 1, "method": "HSE06", "net_spin_μB": 0, "structure": "One Ta lies 0.08 Å outwards from a site of Se, with 3 W at 2.59 Å and 6 Se at 3.19 Å.", "Bader_charges_e": ["Ta +0.90"], "one_electron_levels_in_the_gap_eV": {"HSE06": ["1.74 (×2): empty, 39% on W, 33% on Ta, 29% on Se", "1.97: empty, 35% on Se, 35% on W, 30% on Ta"], "r²SCAN+rVV10 with spin–orbit coupling": ["1.03 (×2): empty", "1.13 (×2): empty", "1.31 (×2): empty"]}, "charge_correction_eV": 0.79, "nearest_atoms": ["Ta 0.00 0.00 1.63", "W 0.00 -1.83 -0.19", "W -1.59 0.92 -0.19", "W 1.59 0.92 -0.19", "Se 1.61 -2.74 1.58", "Se -1.61 -2.74 1.58", "Se -3.18 -0.01 1.58", "Se -1.58 2.77 1.58", "Se 3.19 -0.01 1.58", "Se 1.58 2.77 1.58", "Se 0.00 0.00 -1.94"]}, {"charge": 0, "method": "HSE06", "net_spin_μB": 1, "structure": "One Ta lies 0.17 Å outwards and 0.34 Å sideways from a site of Se, with 4 W at 2.60 (×2), 2.80 and 3.94 Å and 4 Se at 2.89 (×2) and 3.20 (×2) Å.", "largest_moments_μB": ["Ta 0.76", "W 0.14", "W -0.07", "W -0.07"], "Bader_charges_e": ["Ta +0.82"], "one_electron_levels_in_the_gap_eV": {"HSE06": ["0.15: up, filled, 64% on W, 27% on Se, 8% on Ta", "1.07: up, filled, 54% on Ta, 25% on W, 22% on Se", "2.01: up, empty, 47% on W, 34% on Se, 19% on Ta", "0.19: down, filled, 63% on W, 27% on Se, 10% on Ta"], "r²SCAN+rVV10 with spin–orbit coupling": ["0.89: filled", "1.33: empty", "1.39: empty"]}, "nearest_atoms": ["Ta 0.00 0.00 1.73", "W 0.00 -2.12 -0.09", "W 1.61 0.61 -0.21", "W -1.61 0.61 -0.21", "Se 1.55 2.43 1.58", "Se -1.56 2.43 1.58", "Se 3.17 -0.35 1.56", "Se -3.18 -0.35 1.56", "Se 1.60 -3.10 1.60", "Se -1.60 -3.10 1.60", "Se 0.00 -0.33 -1.89"], "next_states_found": [{"higher_by_eV": {"HSE06": 0.02}, "net_spin_μB": 1, "structure": "One Ta lies 0.14 Å outwards from a site of Se, with 3 W at 2.62 (×2) and 2.64 Å and 6 Se at 3.15, 3.17, 3.19 (×3) and 3.21 Å."}]}, {"charge": -1, "method": "HSE06", "net_spin_μB": 0, "structure": "One Ta lies 0.20 Å inwards and 0.63 Å sideways from a site of Se, with 4 W at 2.50, 2.54, 2.79 and 3.48 Å and 5 Se at 2.64, 2.77, 3.09, 3.45 and 3.47 Å.", "Bader_charges_e": ["Ta +0.86"], "one_electron_levels_in_the_gap_eV": {"HSE06": ["0.22: filled, 55% on W, 31% on Se, 14% on Ta", "1.01: filled, 57% on W, 29% on Se, 14% on Ta"], "r²SCAN+rVV10 with spin–orbit coupling": ["0.13 (×2): filled", "0.79 (×2): filled", "1.31 (×2): empty"]}, "charge_correction_eV": 0.71, "nearest_atoms": ["Ta 0.00 0.00 1.41", "W -2.10 1.17 -0.01", "W 1.16 1.57 -0.15", "W -0.65 -1.87 -0.17", "Se 2.62 0.31 1.61", "Se 1.02 -2.56 1.66", "Se -0.45 0.23 -1.64", "Se -2.06 3.08 1.63", "Se -3.73 0.22 1.65", "Se -2.24 -2.62 1.61", "Se 1.11 3.28 1.65", "W 2.71 -1.67 0.00"], "next_states_found": [{"higher_by_eV": {"HSE06": 0.21}, "net_spin_μB": 2, "structure": "One Ta lies 0.13 Å outwards from a site of Se, with 3 W at 2.60 Å and 6 Se at 3.18 Å."}, {"higher_by_eV": {"HSE06": 0.24}, "net_spin_μB": 2, "structure": "One Ta lies 0.47 Å sideways from a site of Se, with 4 W at 2.54 (×2), 2.76 and 3.81 Å and 5 Se at 2.77 (×2), 3.35 (×2) and 3.39 Å."}]}], "lowest_neutral_shapes_of_the_search": [{"method": "r²SCAN+rVV10, roughly, in the small cell", "above_the_lowest_eV": 0.0, "net_spin_μB": 1, "structure": "One Ta lies 0.17 Å outwards and 0.34 Å sideways from a site of Se, with 4 W at 2.59 (×2), 2.78 and 3.94 Å and 4 Se at 2.90 (×2) and 3.23 (×2) Å."}, {"method": "r²SCAN+rVV10, roughly, in the small cell", "above_the_lowest_eV": 0.01, "net_spin_μB": 1, "structure": "One Ta lies 0.14 Å outwards and 0.07 Å sideways from a site of Se, with 3 W at 2.60 (×2) and 2.63 Å and 6 Se at 3.13, 3.16, 3.20, 3.25 (×2) and 3.27 Å."}, {"method": "r²SCAN+rVV10, roughly, in the small cell", "above_the_lowest_eV": 1.78, "net_spin_μB": 1, "structure": "One W lies 0.90 Å along the normal and 1.00 Å sideways from a site of W, with 5 Se at 2.39, 2.46, 2.60, 2.81 and 2.89 Å, 1 Ta at 2.50 Å and 4 W at 2.65, 2.83, 3.34 and 3.80 Å. From it, that site's other neighbours are 1 Se at 4.52 Å. One Ta lies 1.04 Å along the normal and 1.02 Å sideways from a site of W, with 5 W at 2.50, 2.69, 2.89, 3.47 and 3.84 Å and 4 Se at 2.53, 2.69 (×2) and 2.70 Å. A site of Se is empty, and around it W–W is 2.91 Å, against 3.30 Å in the perfect sheet. Those two sites are 2.53 Å apart. Of the host's atoms, these have drawn together: W–W from 3.30 to 2.91 Å. The sheet bends by 0.2 Å across the cell."}], "run_times": ["r²SCAN+rVV10 single point in our DFT code (48 atoms): 18 s on 4 vCPUs (AMD EPYC).", "r²SCAN+rVV10 rough relaxations of the search, up to eight in turn, in our DFT code, 17 runs (48 atoms): 80 to 3,451 s each on 4 vCPUs (AMD EPYC 9755).", "relaxations with a learned potential, and not DFT (48 atoms): 4 s on one shared H100.", "relaxations with the learned potential PET-MAD, and not DFT (48 atoms): 161 s on 16 vCPUs (AMD EPYC).", "r²SCAN+rVV10 single point in our DFT code, 6 runs (108 atoms): 36 to 223 s each on 16 vCPUs (AMD EPYC, AMD EPYC 9755, Intel Xeon 6975P-C).", "r²SCAN+rVV10 relaxation in our DFT code, 9 runs (108 atoms): 132 to 501 s each on 16 vCPUs (AMD EPYC 9755, Intel Xeon 6975P-C).", "HSE06 single point in our DFT code (108 atoms): 14 s on one H200.", "HSE06 relaxation in our DFT code, 12 runs (108 atoms): 16 to 62 s each on one H100.", "HSE06 search for a lower electronic state in our DFT code, 5 runs (108 atoms): 54 to 85 s each on one H100.", "r²SCAN+rVV10 search for a lower electronic state in our DFT code, 4 runs (108 atoms): 352 to 624 s each on 16 vCPUs (AMD EPYC 9755, Intel Xeon 6975P-C).", "screened hybrid single point in our DFT code (108 atoms): 24 s on one H100.", "screened hybrid single point with a search for a lower electronic state in our DFT code, 4 runs (108 atoms): 46 to 131 s each on one H100.", "rev-vdW-DF2 single point in our DFT code (108 atoms): 27 s on 16 vCPUs (AMD EPYC).", "rev-vdW-DF2 relaxation with a search for a lower electronic state in our DFT code, 4 runs (108 atoms): 108 to 417 s each on 16 vCPUs (AMD EPYC 9755).", "r²SCAN+rVV10 spin–orbit single point in our DFT code (108 atoms): 14 s on one H100.", "r²SCAN+rVV10 spin–orbit single point with a search for a lower electronic state in our DFT code, 4 runs (108 atoms): 22 to 46 s each on one H100."]}